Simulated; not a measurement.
{"formula": "Rb3Ce2PuS6", "space_group": "C2/m", "property": "relaxed structure and formation energy", "method": {"name": "r²SCAN+rVV10", "program": "dft", "known_error": "On compounds of Pa to Cm in our tests, with or without rVV10, it missed over 50 measured formation enthalpies by 0.07 to 0.08 eV per atom and 147 volumes by 2.2% on average."}, "notes": ["A learned potential took the relaxation's first steps, and DFT finished it. No distortion of lower symmetry was looked for, except any that an order of spins or orbitals brings, so the crystal may be unstable against one.", "The values with spin–orbit coupling rest on a further run, with no atom moved and the spins started along c. All the others leave it out. With Pa to Cm we haven't tested the coupling's effect on the formation energy against measurement, and it can differ much between functionals and between programs.", "The hull is built from a list of measured and predicted phases of these elements, in the same method. Most of those were relaxed by a learned potential and then loosely by DFT, which in a few left the potential's cell as it was.", "In our tests the cohesive energies of Th to Cm missed by up to 1 eV per atom.", "The density takes Pu's mass number as 244.", "A label such as Rb1 counts that element's sites, in the structure's order.", "The formation energy is relative to bcc Rb, fcc Ce, distorted δ-Pu (not its usual form, antiferromagnetic in r²SCAN+rVV10, unlike the real metal) and orthorhombic S₈.", "Our list of phases has no other structure of this formula, so none was compared.", "r²SCAN leaves the 4f electron of trivalent Ce at the Fermi level, which can make an insulator a metal. A partly filled 4f shell has several states in r²SCAN, and a calculation can end in one that is up to 0.1 eV per atom above the lowest.", "A partly filled 5f shell has several states in r²SCAN, and a calculation can end in one that is up to 0.1 eV per atom above the lowest, with another gap and another ranking of the magnetic orders.", "The moments on plutonium are the spins alone, without the orbital moment, which opposes the spin and is usually as large or larger. The real moments on plutonium, and their order, may be quite different, or they may vanish. With five 5f electrons plutonium's real moment is about 1 μB at most, and with six it is zero, so a larger spin here doesn't mean a larger real moment.", "Plutonium has no stable isotope, so this crystal is radioactive.", "r²SCAN+rVV10 can choose the wrong magnetic order, or give one to a crystal that really has none.", "The moment on Ce is the spin alone, without the orbital moment, which opposes the spin and is usually larger."], "caution": "Some of these results are doubtful; see the notes after them.", "structure": {"cell": {"a": 7.288, "b": 12.672, "c": 7.971, "beta": 107.81}, "sites": [["Rb", "2a", 0, 0, 0], ["Rb", "4g", 0, 0.3327, 0], ["Ce", "4h", 0, 0.1666, 0.5], ["Pu", "2d", 0, 0.5, 0.5], ["S", "4i", 0.2375, 0, 0.6981], ["S", "8j", 0.2298, 0.3353, 0.6977]], "relaxed_in": "r²SCAN+rVV10", "before_relaxation": {"source": "a calculated one from the Alexandria database", "space_group": "C2/m", "cell": {"a": 7.293, "b": 12.631, "c": 8.04, "beta": 107.57}, "sites": [["Rb", "2a", 0, 0, 0], ["Rb", "4g", 0, 0.3334, 0], ["Ce", "4h", 0, 0.1667, 0.5], ["Pu", "2d", 0, 0.5, 0.5], ["S", "4i", 0.2321, 0, 0.6934], ["S", "8j", 0.2305, 0.3339, 0.6936]]}}, "values": {"formation_energy_eV_per_atom": -2.07, "energy_above_hull_meV_per_atom": 0, "cohesive_energy_eV_per_atom": 4.85, "band_gap_eV": 0.38, "gap_is_direct": true, "least_direct_gap_eV": 0.38, "density_g_per_cm3": 4.61, "volume_Å3_per_atom": 29.2, "magnetic_order": "ferromagnetic", "kind_of_order_is_decided_in_this_method": false, "net_moment_μB_per_formula_unit": 7.0, "formation_energy_with_spin_orbit_eV_per_atom": -2.062, "band_gap_with_spin_orbit_eV": 0.46, "dimensions_of_bonding": 3, "is_polar": false, "nearest_neighbours_Å": {"Pu–S": 2.83, "Ce–S": 2.87, "Rb–S": 3.33}, "neighbours": {"Rb1": "6 S (4 at 3.34 and 2 at 3.37 Å) [RbS₆ octahedron, angles 77 to 103°]", "Rb2": "6 S (2 at 3.33, 2 at 3.34 and 2 at 3.36 Å) [RbS₆ octahedron, angles 77 to 102°]", "Ce": "6 S (4 at 2.87 and 2 at 2.88 Å) [CeS₆ octahedron, angles 84 to 95°]", "Pu": "6 S at 2.83 Å [PuS₆ octahedron, angles 85 to 95°]", "S1": "1 Pu at 2.83 Å, 2 Ce at 2.88 Å and 3 Rb (2 at 3.34 and 1 at 3.37 Å)", "S2": "1 Pu at 2.83 Å, 2 Ce at 2.87 Å and 3 Rb (1 at 3.33, 1 at 3.34 and 1 at 3.36 Å)"}, "lowest_mixture_of_other_formulas": [{"formula": "RbCeS2", "space_group": "R-3m", "share_of_atoms": 0.667, "formation_energy_eV_per_atom": -2.128, "structure_is_from": "the Materials Project"}, {"formula": "RbPuS2", "space_group": "R-3m", "share_of_atoms": 0.333, "formation_energy_eV_per_atom": -1.953, "structure_is_by_analogy": true}], "energy_above_that_mixture_meV_per_atom": 0}, "notes_on_the_results": {"notes": ["Through its 6 S, Ce shares edges with 3 Ce and 3 Pu. Through its 6 S, Pu shares edges with 6 Ce. That count leaves out Rb.", "The magnetic order is undecided, since the lowest states are too close to rank with confidence.", "The band gap is direct, at a point near k = (0.2, 0, 0.3). Both edges of the gap belong to the majority spin. The valence bands are as high at the zone-boundary point k = (0, 0, 0.5), to within 0.01 eV. r²SCAN puts the filled 5f levels of plutonium too high and the empty ones too low, so the real gap may be much wider than r²SCAN's. Here k is in the reciprocal axes of the conventional cell.", "Spin–orbit coupling changes the gap by at most a third, and on average narrows the direct gaps by under a third of the least one, so the bands are taken not to be inverted by it."]}, "run_times": {"relaxation_and_ground_state": ["The learned potential PET-OMat, first guess at the structure, which DFT may not use (12 atoms): 11 s on 4 vCPUs (AMD EPYC).", "r²SCAN+rVV10 single point, 5 runs (12 atoms, spin-polarised): from 84 s (36 k-points, light settings) to 8.1 min (30 k-points) on 4 vCPUs (Intel Xeon), summing to 17 min.", "r²SCAN+rVV10 single point, 15 runs (spin-polarised): from 40 s to 4.4 min (both of those: 24 atoms, 20 k-points, light settings) on 16 vCPUs, summing to 29 min.", "r²SCAN+rVV10 relaxation, 3 runs (spin-polarised): from 2.5 min (12 atoms, 108 k-points, 2 steps) to 5.2 min (12 atoms, 63 k-points, 5 steps) on 16 vCPUs (Intel Xeon), summing to 10 min.", "r²SCAN+rVV10 single point, with its SCF unconverged (12 atoms, 40 k-points, spin-polarised, light settings): 3.8 min on 4 vCPUs (Intel Xeon).", "r²SCAN+rVV10 single point, with its SCF unconverged (24 atoms, 20 k-points, spin-polarised, light settings): 5.0 min on 16 vCPUs (Intel Xeon).", "r²SCAN+rVV10 single point with band energies, 4 runs (12 atoms, spin-polarised): from 1.9 min (108 k-points, bands at 16 k-points) to 3.6 min (36 k-points, bands at 18 k-points) on 16 vCPUs, summing to 11 min.", "r²SCAN+rVV10+SOC single point with band energies, 2 runs (12 atoms, 36 k-points): 5.8 min (bands at 18 k-points) and 14 min (with a search for the band edges over many further k-points) on 16 vCPUs (Intel Xeon).", "Together these used 21 vCPU-hours."]}}